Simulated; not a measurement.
{"what": "One Ar atom of 50 eV hits chlorinated monoclinic HfO₂(-111), with 2.3 terminal Cl and 6.9 bridging Cl per nm², along the normal, as an ion from a plasma would", "aimed_at": "a point 0.1 Å from the highest atom, which is Cl", "series": "Other records change one of the energy, the projectile, the angle, the aim and the surface.", "method": "Born–Oppenheimer dynamics on r²SCAN forces from plane-wave PAW DFT in VASP, at a cutoff of 400 eV, with the PAW files Cl_h, Hf_sv_GW, O_GW_new and Ar_GW, the Γ point, Gaussian smearing of 0.08 eV and no dipole correction. Our script moved the atoms by velocity Verlet, with a varying time step. The slab was relaxed in r²SCAN, to forces of 0.04 eV/Å, and starts at rest, with no thermal or zero-point motion. The Ar arrives as a neutral atom with 50 eV far from the surface, and stands for an ion that has been neutralised on its way in. The atoms at the slab's back are on weak springs, with friction and a mass of at least 16 daltons, so that they take up the shock as a deep solid would. Atoms over 6.5 Å to the side of the first contact have a weaker friction, which takes up what would have spread sideways, unless the projectile has touched them or they're off their sites. Spin-polarised states are tried as atoms come loose. They're also tried every 70 steps while a bond is broken. From 154 fs on, up to 32 more trials come every four steps while a recoil of B, C, N, O, S, Se, Mo or W that has been torn from its bonds has no moment, or has come back with a high spin (when a lower one is tried), and up to 20 of them every ten steps while a bond is broken and there's no spin. A torn recoil counts as loose. If a trial's state is lower, and the atom or group that gains the moment is loose, that gets the difference back as motion, having been pulled back by too high a state. Otherwise the difference is lost. Whatever comes clear of the slab is taken out of the cell, and its energy is corrected for the rest of its way by calculating it and the slab apart. The run ends 60 fs after the last atom had 1 eV or was on its way out, or at a limit of time or steps. It goes on for up to 510 fs after the hardest collision while a halogen, or a projectile heavier than He, is driven in and most of the energy is potential, since it may then rebound. If a bond has changed, an atom other than H is over 2 Å from its place, or the slab has gained or lost an atom, it's then relaxed with its back held, which is a sudden quench. But this flight was stopped early, at 272 fs, and wasn't relaxed, so its greatest and closest values are those up to then. In the energy's account and the table of steps, what can't get away counts as it was when taken out.", "surface": "The slab was cut from the bulk crystal, with 3 trilayers, of which the lowest is held. Some of the top layer's O were each exchanged for two Cl, at places that were sought with the learned potential PET-MAD and ranked in r²SCAN+rVV10. Its back has the same ending, which is held too. Its Cl are crowded, as close as about 3 Å, so taking one off also releases strain. For this impact it was repeated sideways, to 2 times the area. The cell is Hf₇₂Cl₄₈O₁₂₀, over 262 Å², and 11.3 Å thick. Here only 84 atoms count as its back, and the rest are free.", "known_errors": "This is one trajectory, and no yield or mean. The first collision changes smoothly with the aim and the energy, but what leaves and what damage stays can change wholly with a shift of a few tenths of an Å, as a real surface's vibrations would bring. The surface is undamaged, where one under a plasma is soon disordered. The electrons stay in their ground state, so an ion's neutralisation energy and any heating of the electrons are left out. Along the part of its path that lies no more than 1 Å outside the slab, Lindhard and Scharff's formula puts the projectile's loss to them at 0.1 eV (under 1% of its energy), which is only a rough guide for so slow an atom, and ignores the slab's gap, which should lessen it. The usual cells' sizes and frictions were tested with the learned potential NEP89 and a ZBL repulsion, on 780 impacts of Ar at 25 to 75 eV on 13 surfaces, against cells of about 800 to 1,500 atoms, which for the amorphous ones were wider but no deeper. The projectile's fate was the same in 97%, and the energy that it kept differed by a mean 0.4% of the impact's. Where either cell lost an atom off its top, both lost as many in about 70%. The counts of broken bonds differed by 28% of their mean. This sort of impact hasn't been checked against measurements.", "doubts": ["Some of these results are doubtful; see the notes after them."], "depths": "Depths count down from the host's top, which is the highest atom of its own elements in the slab at rest, outside any loose molecule, and are negative above that. Bonds are judged by distance.", "first_atoms_near_the_line_of_flight_in_r²SCAN": [{"atom": "Cl", "depth_Å": -2.15, "off_the_line_by_Å": 0.07, "bonded_to": "1 Hf", "its_shortest_bond_Å": 2.42, "Bader_charge_e": -0.66}, {"atom": "Hf", "depth_Å": 0.16, "off_the_line_by_Å": 0.7, "bonded_to": "2 Cl and 5 O", "its_shortest_bond_Å": 1.98, "Bader_charge_e": 2.58}, {"atom": "O", "depth_Å": 0.34, "off_the_line_by_Å": 1.62, "bonded_to": "3 Hf", "its_shortest_bond_Å": 1.98, "Bader_charge_e": -1.23}, {"atom": "O", "depth_Å": 1.01, "off_the_line_by_Å": 1.52, "bonded_to": "4 Hf", "its_shortest_bond_Å": 2.08, "Bader_charge_e": -1.34}], "outcome_in_r²SCAN": "The Ar hasn't left by the end, when it's 5.1 Å above the host's top, with 0.5 eV of kinetic energy. It's going up, with 0.3 eV along the normal. Knocked off the top: Cl. Knocked clear, but too slow to get away: Cl. The computing time ran out before the impact was over, so the slab wasn't relaxed.", "the_trajectory_in_r²SCAN": {"fs": 272, "steps": 149, "the_projectile's_greatest_depth_Å": -2.96, "its_closest_approaches_Å": {"Cl": 1.37, "Hf": 3.24}, "falls_to_a_lower_electronic_state": ["0.10 eV at 94 fs", "0.01 eV at 136 fs, of which 0.01 went back into motion"], "what_came_clear": [{"what": "Cl", "through": "the top", "clear_after_fs": 203, "from_depths_Å": [-2.1], "kinetic_energy_far_away_eV": 6.5, "degrees_from_the_normal": 66, "cost_of_the_rest_of_its_way_when_taken_out_eV": 0.64}, {"what": "Cl", "through": "the top", "clear_after_fs": 269, "from_depths_Å": [-1.1], "lacks_along_the_normal_to_get_away_eV": 0.82, "kinetic_energy_sideways_eV": 0.22, "cost_of_the_rest_of_its_way_when_taken_out_eV": 0.88}], "greatest_kinetic_energy_of_one_of_the_slab's_atoms_eV": {"O": {"in_the_trajectory": 3.52, "from_a_head-on_collision_of_two_free_atoms": 40.84}, "Hf": {"in_the_trajectory": 10.29, "from_a_head-on_collision_of_two_free_atoms": 29.89}, "Cl": {"in_the_trajectory": 29.81, "from_a_head-on_collision_of_two_free_atoms": 49.82}}, "where_the_energy_is_at_the_end_eV": {"the_motion_of_all_that_left": 6.78, "the_motion_of_all_that_stayed": 13.92, "potential_energy": 21.81, "taken_up_by_friction": 7.48, "lost_in_changes_of_electronic_state": 0.1, "lost_by_the_total's_error": -0.1}, "some_steps": {"columns": ["fs", "the projectile's depth, Å", "its kinetic energy, eV", "its nearest atom, Å", "the slab's kinetic energy, eV", "the potential energy, eV"], "rows": [[0.8, -5.82, 50.0, "Cl 3.67", 0.0, 0.0], [5.0, -5.17, 49.9, "Cl 3.02", 0.0, 0.1], [9.2, -4.52, 48.7, "Cl 2.38", 0.01, 1.28], [13.6, -3.87, 40.94, "Cl 1.76", 0.48, 8.57], [18.9, -3.25, 13.35, "Cl 1.37", 11.92, 24.95], [20.2, -3.16, 7.46, "Cl 1.40", 18.97, 23.66], [53.6, -3.0, 0.57, "Cl 3.35", 29.38, 20.02], [91.8, -3.14, 0.46, "Cl 3.04", 26.44, 22.02], [133.7, -3.44, 0.44, "Cl 3.09", 20.69, 26.1], [174.4, -3.85, 0.49, "Cl 3.19", 20.34, 24.83], [212.4, -4.31, 0.54, "Cl 3.52", 14.32, 22.98], [251.4, -4.81, 0.55, "Cl 3.88", 13.86, 22.25]]}}, "the_hardest_collision": {"about": "The step with the greatest force on the projectile, before anything had left. Its potential energy counts from the slab at rest and the projectile far away, and is a single point in each method on r²SCAN's structures.", "fs": 18.9, "depth_Å": -3.25, "nearest_atom": "Cl", "distance_Å": 1.37, "r²SCAN_force_eV_per_Å": 68.3, "the_projectile's_kinetic_energy_eV": 13.35, "potential_energy_eV": {"r²SCAN": 24.95, "r²SCAN+rVV10": 24.8, "PBEsol": 23.79, "RPBE": 25.05}, "the_methods'_spread": "1.26 eV, which is 3% of the impact's energy"}, "starting_structure": {"about": "36 atoms at and beneath the first contact, relaxed in r²SCAN. All places are in Cartesian Å, with x and y from the aim, and z from the host's top. The line of flight crosses x = y = 0 at z = 2.13.", "cell": [[6.925, 11.033, 0.0], [-16.815, 11.033, 0.0], [0.0, 0.0, 25.3]], "r²SCAN_gap_on_these_k-points_eV": 3.57, "atoms": ["Cl -0.06 -0.03 2.15", "Cl -0.88 3.22 1.66", "Cl -1.53 -4.13 1.66", "Cl 2.72 2.15 1.45", "Cl -3.55 -1.53 1.45", "Cl 2.11 -2.23 1.11", "Cl -3.49 1.45 1.10", "O -0.43 -2.07 -0.01", "Hf 1.04 3.42 -0.01", "Hf 0.38 -3.93 -0.02", "Hf 0.61 -0.33 -0.16", "O 0.23 1.60 -0.34", "Hf 3.86 -1.68 -0.59", "Hf -1.75 2.01 -0.59", "O 2.59 0.04 -0.63", "O -3.01 3.72 -0.63", "Hf 3.93 1.66 -0.75", "Hf -2.33 -2.02 -0.76", "O -1.52 -0.02 -1.01", "O -0.62 3.57 -1.42", "O -1.28 -3.79 -1.42", "O 2.27 2.90 -1.53", "O -4.00 -0.79 -1.53", "O 1.61 -4.46 -1.53", "O 0.62 -0.85 -2.29", "O 3.36 -1.81 -2.64", "O -2.25 1.88 -2.65", "O -2.12 -1.89 -2.88", "Hf -1.06 0.04 -3.19", "O 0.19 1.66 -3.35", "Hf -0.96 3.44 -3.51", "Hf 2.12 2.29 -3.56", "O 0.30 -3.29 -3.74", "Hf 1.55 -1.67 -3.89", "O 2.62 0.26 -4.19", "O -0.13 -0.79 -4.79"]}, "notes_on_the_results": {"doubts": ["The run reached its limit of computing time at 272 fs, while an atom was still fast or loose or might rebound, so more might yet have happened.", "The Cl that was too slow to get away was taken out all the same, so the slab afterwards lacks it."]}, "run_times": ["r²SCAN relaxation in VASP, 2 runs (240 atoms): 2,219 to 4,920 s each on 32 vCPUs (AMD EPYC).", "single points of a free atom or molecule in VASP, in several spin states (r²SCAN), 2 runs (1 atoms): 28 to 32 s each on 16 vCPUs (AMD EPYC).", "a leg of a r²SCAN trajectory in VASP, 13 runs (241 atoms): 7,512 to 37,540 s each on 32 vCPUs (AMD EPYC, Intel Xeon).", "single points in VASP (r²SCAN, r²SCAN+rVV10, PBEsol, RPBE), 2 runs (240 to 241 atoms): 1,634 to 1,848 s each on 32 vCPUs (AMD EPYC, Intel Xeon).", "single points of a free atom or molecule in VASP, in several spin states (r²SCAN, r²SCAN+rVV10, PBEsol, RPBE) (1 atoms): 54 s on 16 vCPUs (AMD EPYC).", "r²SCAN single point in VASP, with Bader's charges by critic2 (240 atoms): 715 s on 32 vCPUs (AMD EPYC)."]}